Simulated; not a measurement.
{"material": "amorphous Si₅₆La₃₅Sr₉ oxide", "nominal_atomic_percent": {"La": 12.8, "O": 63.44, "Si": 20.48, "Sr": 3.29}, "how_its_cells_were_made": "The learned potential PET-MAD-S 1.6 cooled 6 melts of about 99 atoms (starting temperature 3600 to 4400 K) at 79 to 96 K/ps, with its pressure corrected to DFT's, to 45% of their starting temperature, and then to 300 K in a few ps. VASP, in r²SCAN+rVV10 without spin, then relaxed each glass's atoms and volume at 0 K. Springs kept the hot anions from pairing. So fast a quench leaves more disorder than a real glass has, and the composition may really crystallise or unmix.", "cell": "Number 3 of 6. One cell's values scatter about the glass's.", "atoms_in_the_cell": {"La": 12, "O": 62, "Si": 20, "Sr": 4}, "structure": {"method": "A learned potential's quench, last relaxed in r²SCAN+rVV10 by our DFT code.", "cubic_cell_side_angstrom": 11.223, "positions_angstrom": {"La": [[8.58, 5.55, 10.7], [7.28, 10.71, 4.75], [5.69, 9.73, 10.02], [8.49, 9.73, 1.29], [8.35, 8.42, 7.31], [1.4, 10.53, 6.68], [2.25, 6.1, 9.03], [4.86, 6.04, 0.94], [4.72, 1.03, 1.54], [1.0, 0.16, 0.4], [7.76, 1.76, 10.18], [4.52, 8.31, 6.65]], "O": [[5.07, 0.72, 3.96], [0.41, 4.78, 10.69], [8.57, 1.84, 6.3], [10.17, 7.19, 3.38], [0.35, 1.0, 3.31], [4.44, 7.88, 2.39], [0.68, 6.76, 1.53], [9.94, 6.69, 6.0], [5.49, 1.01, 9.08], [5.43, 3.29, 1.3], [6.38, 7.79, 8.49], [4.48, 10.01, 0.85], [8.08, 2.99, 0.93], [0.46, 9.94, 4.63], [2.52, 1.1, 5.01], [6.4, 9.49, 6.37], [9.4, 7.6, 0.79], [9.91, 10.88, 10.89], [2.66, 2.44, 2.83], [0.87, 3.73, 4.29], [4.37, 7.4, 10.08], [8.2, 5.69, 4.32], [10.53, 9.37, 8.61], [2.59, 11.14, 2.53], [6.22, 5.5, 9.97], [1.68, 8.45, 7.77], [9.24, 6.31, 8.44], [3.14, 3.77, 9.16], [2.94, 1.59, 10.94], [7.19, 3.51, 3.35], [2.69, 5.7, 0.19], [0.85, 7.62, 10.1], [7.03, 5.35, 1.45], [9.6, 3.47, 9.87], [9.28, 10.94, 3.38], [11.16, 1.14, 6.61], [9.17, 10.54, 6.38], [3.52, 10.06, 5.31], [7.4, 3.19, 8.28], [8.08, 9.83, 9.36], [9.53, 4.19, 6.79], [0.0, 9.88, 2.03], [6.42, 9.8, 2.76], [9.49, 0.68, 8.57], [3.18, 5.03, 3.29], [9.84, 5.2, 1.56], [8.27, 8.31, 4.86], [0.9, 2.48, 9.42], [4.05, 10.19, 8.17], [3.41, 6.94, 5.07], [1.2, 4.22, 1.82], [3.51, 4.28, 5.82], [5.51, 5.43, 4.39], [4.56, 6.07, 7.87], [2.92, 1.38, 8.24], [1.39, 10.32, 9.64], [6.85, 0.15, 0.33], [4.72, 0.96, 6.51], [7.02, 3.95, 5.91], [11.05, 2.25, 0.53], [6.45, 8.31, 0.67], [0.48, 5.36, 7.58]], "Si": [[2.55, 2.34, 9.58], [9.64, 0.75, 6.91], [6.91, 3.77, 1.72], [3.87, 5.43, 4.76], [8.17, 3.32, 6.91], [10.28, 6.72, 1.82], [10.88, 10.65, 3.42], [9.56, 10.46, 9.4], [6.95, 4.69, 4.45], [11.06, 3.22, 10.46], [4.05, 0.37, 5.13], [5.45, 6.63, 9.12], [9.13, 7.0, 4.6], [1.99, 1.08, 3.44], [10.15, 5.64, 7.29], [4.35, 0.54, 8.06], [1.23, 5.42, 0.75], [0.87, 8.87, 9.14], [1.99, 3.91, 3.18], [5.41, 9.0, 1.76]], "Sr": [[2.21, 8.51, 3.25], [5.05, 3.67, 7.63], [1.3, 3.26, 6.58], [10.09, 3.09, 2.63]]}}, "density": {"method": "The volume that VASP's r²SCAN+rVV10 gave after the learned potential's quench.", "known_error": "It was 4% from the measured density (root mean square) in 45 oxide glasses and dense films.", "g_per_cm3": 4.19}, "thermal_conductivity": {"method": "Calculated by the harmonic theory of Allen and Feldman, in r²SCAN+rVV10 without spin, by our plane-wave PAW DFT code. That relaxed the cell's atoms again at its volume, to 0.003 eV/Å, and found its force constants by perturbation theory, at 500 eV and Γ. They were interpolated to 4×4×4 wavevectors, with the long-ranged forces of the Born charges. A mode's diffusivity sums its couplings to the others by the heat flux, and we gave that sum's delta function a Gaussian's standard deviation of 1.2 meV, which is four spacings of the lower half of the modes. The modes have Bose–Einstein statistics, and the structure is frozen at every temperature. Anharmonicity, the long free paths of sound waves, any electrons' heat and a film's interfaces are left out.", "known_error": "It usually reads low, and it failed its check on films. For about 55 bulk oxide glasses at room temperature, it gave a median 0.8 of the measured value, and 0.65 to 1.1 for eight in ten. About a quarter of those were measured as diffusivities, which we multiplied by our own heat capacities. For 19 oxide and nitride films the median was 0.8 too, but that range was 0.5 to 1.6, and it predicted the changes between one laboratory's films no better than assuming none. In–Zn and In–Ga–Zn oxides read 0.45 to 0.75, and no oxide of Hf or Zr could be checked. Other temperatures are nearly unchecked, and the cold values can be much lower still, as Si₃N₄'s was at 100 K.", "at_300_k_w_per_m_k": 0.59, "along_x_y_and_z_at_300_k_w_per_m_k": [0.605, 0.542, 0.621], "by_temperature_w_per_m_k": {"100 K": 0.342, "150 K": 0.442, "200 K": 0.508, "250 K": 0.555, "300 K": 0.59, "400 K": 0.637, "500 K": 0.666, "600 K": 0.684}}, "dielectric_response": {"method": "Perturbation theory in r²SCAN+rVV10 by our DFT code, on a shifted 2×2×2 mesh, with the ions' part from the harmonic modes at Γ. One soft mode can dominate that part in a cell.", "known_error": "These weren't themselves checked against measurements. In 356 oxide cells both constants were a median 2% above those of a method in VASP, whose static constant erred by about 25% against measured oxides. That one was 1.6 to 1.8 times too high for five of nine films with much La or Zr, and only 0.4 to 0.6 of the four highest measured constants, those of Nb₂O₅, SrTa₂O₆, LaLuO₃ and a bismuth borate.", "electronic_dielectric_constant": 3.02, "static_dielectric_constant": 11.7, "mean_born_charges_e": {"La": 3.93, "O": -1.94, "Si": 3.15, "Sr": 2.56}}, "run_times": ["r²SCAN+rVV10 relaxation, perturbation theory with a field and Allen–Feldman sums in our DFT code (98 atoms): 567 s on 16 vCPUs (AMD EPYC)."]}